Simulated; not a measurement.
{"material": "amorphous SiO₂/largely crystalline HfO₂ with an oxide layer of 75% Ti and 25% Dy", "family": "dipole layers between amorphous silica and largely crystalline hafnia", "design": {"dopant": "Dy", "codopant": "Ti", "share": 75}, "added_cations_1e14_per_cm2": {"Dy": 1.81, "Ti": 5.44}, "method": "Learned potentials made this structure. NEP89 quenched the two films, and PET-MAD relaxed them, and then, with every mass set to 25 u, melted the middle of the stack at 5000 K, held it at 3200 K for 4.5 ps, cooled it to 1400 K in 9 ps and then to 100 K, and relaxed it. r²SCAN in our DFT code at 500 eV (PAW, Γ point, dipole correction) then relaxed it for up to 12 steps, towards 0.12 eV/Å. Atoms tagged 0 stayed where the potentials put them, and those tagged 2 moved as one body. The undoped stacks' and crystalline oxides' values were calculated beforehand in our DFT code, with the same PAW files. A threshold shift is the vacuum step of a blank, which is the same stack with a layer of HfO₂, less this stack's. The learned potential is poor for open 4f shells, so it melted Y in place of Dy, and only the DFT relaxation tells the two apart. There Dy is trivalent, with its 4f electrons held in the core, so their levels are left out of the gap.", "check_against_measurements": "This method missed its check: for six elements, differences between mean shifts were 0.32 V off, where 0.25 was allowed and predicting no change gives 0.44. That supports a large change's direction, and not its size. The other quantities are unchecked. Measured with Dy alone, in other stacks: about −0.25 V from a 1 nm cap, of which an unknown share reached the interface (Van Elshocht et al., Journal of Vacuum Science and Technology B 27, 209, 2009). Measured with Ti alone, in other stacks: about +0.25 V for 1 nm of its oxide (Maeng et al., Applied Physics Letters 96, 082905, 2010).", "limits": "There is no silicon channel, gate metal or fixed charge, and the layer was put at the interface by hand. The potentials have no explicit long-range electrostatics. PET-MAD's energies favour large dipoles more than r²SCAN's do, so it probably exaggerates differences between layers. The slab's free faces can set its gap. The melt's height is fixed by an assumed volume for each oxide, which the added thickness mostly repeats.", "note": "This is one small glass. Its step scatters from glass to glass by 0.6 to 1.2 V, depending on the layer, so only the mean of many is a prediction. A state's shares are as our DFT code divides it among the atoms, and another division would give other shares.", "caution": "Some of these results are doubtful; see the notes after them.", "zero_of_the_shifts": "The blank only adds HfO₂ to HfO₂, which should shift nothing, yet its vacuum step lies 0.26 ± 0.05 V from that of the stack with no layer, for an unknown cause. So the zero of these shifts is unsure by about that much, and those from the blank were mostly more negative than the measured ones. This layer's mean shift is negative from the blank and positive from the stack with no layer, so the calculation doesn't show which way it moves a threshold.", "threshold_shift_of_all_cells_V": {"mean": -0.011, "standard_error": 0.064, "cells": 127, "mean_from_the_stack_with_no_layer": 0.257}, "r2SCAN": {"vacuum_step_hafnia_less_silica_eV": -2.12, "slab_gap_eV": 1.884, "highest_filled_state_shares": {"O": 0.93, "Si": 0.07, "Hf": 0.0, "Dy": 0.0, "Ti": 0.0}, "lowest_empty_state_shares": {"O": 0.21, "Si": 0.0, "Hf": 0.04, "Dy": 0.0, "Ti": 0.75}, "threshold_shift_V": 0.853, "largest_force_left_eV_per_angstrom": 0.089, "dopants": {"Dy": {"effective_coordination_number": 4.89, "oxygen_bond_angstrom": 2.22, "share_of_its_oxygens_on_Si": 0.55, "share_of_its_oxygens_on_Hf": 0.55}, "Ti": {"effective_coordination_number": 5.03, "oxygen_bond_angstrom": 1.921, "share_of_its_oxygens_on_Si": 0.15, "share_of_its_oxygens_on_Hf": 0.85}}, "Si_O_Si_bridges": 42, "oxygens_on_one_Si": 11, "O_O_bonds": 0}, "structure_from_the_learned_potentials": {"cell_angstrom": [10.5, 10.5, 29.0], "elements": "O O Si O O O O O O Si Si O Si Si Si O O O Si O O O Si O O O Si Si O O Si O O O Si O Si O O Si O O O O O Si O Si O Si Si O O Si Si Si O O O O O Si O O O O Si Si O O O O Hf O O Hf Hf O O Hf O O O Hf O O O O O O O O O Hf O O O Hf Hf O O Hf O Hf O O Hf O Hf O Hf O O O Hf O Hf Hf O O O O O Hf Hf O Hf Hf Hf Hf O O O O O O Hf O O O O Hf O O Dy O Ti Ti O Ti O O O Ti O O O Ti O O O O O O Ti O Dy", "tags": "01111011100000101111101111100001011011100010001001100011011011101101010121122121111122211211222211222111122221212111122222112112111111221122222211111111111111111111111", "positions_angstrom": [[4.499, 5.243, 8.081], [2.642, 2.829, 12.309], [7.14, 5.585, 11.369], [10.323, 5.848, 10.608], [3.018, 8.485, 12.222], [5.368, 9.921, 7.911], [8.256, 4.4, 11.377], [6.578, 7.802, 8.558], [10.364, 7.931, 12.011], [0.792, 3.009, 8.732], [7.914, 2.068, 6.457], [8.447, 5.785, 8.591], [2.76, 0.124, 5.717], [0.438, 2.083, 5.947], [9.663, 7.364, 10.753], [2.792, 8.955, 5.304], [1.407, 7.844, 14.305], [9.359, 8.095, 9.335], [2.476, 8.91, 13.706], [7.976, 6.961, 10.857], [1.733, 2.515, 9.924], [0.823, 3.657, 5.562], [4.0, 8.584, 10.91], [6.221, 0.912, 9.929], [0.521, 1.182, 11.879], [0.284, 3.783, 11.85], [3.45, 4.253, 12.191], [3.788, 9.513, 8.104], [1.086, 4.467, 8.013], [6.609, 2.054, 5.452], [2.963, 7.455, 6.134], [4.232, 7.087, 10.294], [4.731, 3.863, 5.827], [5.343, 1.566, 12.202], [4.631, 5.61, 9.694], [4.02, 1.155, 5.298], [5.494, 2.438, 13.539], [1.592, 0.128, 16.621], [5.319, 9.398, 11.44], [8.201, 5.135, 7.134], [9.337, 1.757, 5.704], [6.716, 5.608, 6.565], [2.688, 5.482, 12.806], [8.079, 3.522, 7.161], [2.84, 0.066, 7.336], [6.01, 0.874, 8.327], [6.162, 5.297, 10.138], [5.057, 2.26, 5.985], [9.622, 5.495, 6.363], [9.717, 4.327, 10.722], [6.084, 0.331, 11.44], [3.342, 8.028, 7.611], [1.396, 0.926, 5.257], [5.08, 5.308, 6.552], [1.302, 2.524, 11.495], [8.042, 10.259, 13.788], [7.493, 1.018, 7.648], [5.025, 1.629, 14.826], [6.511, 5.854, 12.782], [1.676, 6.366, 6.151], [3.81, 4.526, 10.62], [0.398, 0.604, 13.397], [9.849, 3.316, 9.48], [4.261, 6.503, 5.754], [3.416, 9.509, 9.704], [9.642, 10.121, 13.576], [0.707, 5.04, 6.501], [7.913, 7.285, 9.054], [0.707, 1.94, 7.529], [6.893, 3.185, 14.016], [5.08, 1.998, 7.598], [4.689, 3.874, 13.238], [9.082, 4.722, 22.204], [5.535, 10.174, 20.067], [0.258, 1.794, 14.462], [3.83, 2.136, 23.31], [7.33, 2.136, 23.312], [5.972, 3.88, 16.231], [5.58, 6.085, 23.685], [0.374, 7.227, 16.154], [5.697, 7.545, 19.933], [9.065, 7.606, 19.87], [7.366, 6.307, 15.475], [9.028, 9.096, 18.429], [0.326, 8.859, 21.928], [9.083, 3.28, 23.734], [3.83, 8.858, 21.925], [4.486, 6.289, 15.235], [3.796, 4.728, 18.11], [3.834, 6.136, 21.726], [7.367, 4.836, 18.259], [10.455, 5.748, 17.811], [7.325, 8.857, 21.927], [9.075, 9.971, 22.211], [7.328, 6.138, 21.726], [9.076, 0.836, 23.684], [2.011, 5.05, 19.943], [0.175, 1.324, 19.635], [5.578, 9.974, 22.214], [7.335, 3.608, 21.918], [2.079, 3.278, 23.728], [0.381, 1.676, 16.422], [2.212, 2.224, 19.706], [6.018, 5.143, 14.601], [9.223, 5.095, 20.063], [0.331, 6.139, 21.725], [5.583, 4.724, 22.203], [5.579, 0.84, 23.691], [0.327, 7.381, 23.314], [9.101, 10.349, 20.139], [3.829, 7.382, 23.314], [9.972, 0.483, 17.936], [9.074, 8.526, 23.739], [5.561, 4.99, 20.025], [5.615, 3.652, 18.276], [2.252, 7.746, 16.766], [7.381, 6.359, 19.637], [0.329, 2.135, 23.308], [2.078, 6.082, 23.681], [3.833, 3.606, 21.916], [2.079, 0.836, 23.681], [0.326, 0.888, 21.725], [4.145, 7.589, 18.114], [7.276, 1.131, 19.562], [7.325, 7.382, 23.315], [0.468, 2.94, 18.236], [9.241, 4.071, 18.229], [2.078, 9.97, 22.209], [0.378, 6.575, 19.653], [3.841, 6.169, 19.606], [0.474, 8.329, 18.365], [8.903, 2.44, 19.6], [2.277, 7.563, 19.824], [7.221, 10.076, 18.266], [3.836, 0.888, 21.727], [2.078, 8.525, 23.737], [3.879, 0.973, 19.608], [9.215, 8.413, 16.399], [7.326, 0.888, 21.728], [0.331, 3.608, 21.914], [5.576, 8.529, 23.743], [2.082, 4.722, 22.203], [9.079, 6.084, 23.683], [5.581, 3.282, 23.729], [3.545, 0.793, 16.114], [1.83, 10.388, 13.651], [4.052, 7.746, 16.098], [2.334, 8.822, 18.466], [5.596, 2.257, 19.87], [2.439, 3.368, 18.2], [7.342, 7.676, 18.026], [8.966, 3.012, 16.426], [2.118, 2.772, 16.464], [7.398, 7.994, 15.915], [5.674, 8.656, 16.486], [10.445, 5.8, 14.991], [3.659, 9.114, 14.833], [5.703, 8.815, 18.568], [7.791, 0.849, 14.996], [3.928, 10.041, 18.068], [7.438, 8.855, 14.308], [4.004, 2.206, 17.933], [6.86, 2.057, 17.678], [7.44, 0.135, 12.316], [7.309, 2.404, 15.863], [2.032, 10.213, 19.889], [0.721, 6.128, 13.042]]}, "structure_after_r2SCAN": {"cell_angstrom": [10.5, 10.5, 29.0], "elements": "O O Si O O O O O O Si Si O Si Si Si O O O Si O O O Si O O O Si Si O O Si O O O Si O Si O O Si O O O O O Si O Si O Si Si O O Si Si Si O O O O O Si O O O O Si Si O O O O Hf O O Hf Hf O O Hf O O O Hf O O O O O O O O O Hf O O O Hf Hf O O Hf O Hf O O Hf O Hf O Hf O O O Hf O Hf Hf O O O O O Hf Hf O Hf Hf Hf Hf O O O O O O Hf O O O O Hf O O Dy O Ti Ti O Ti O O O Ti O O O Ti O O O O O O Ti O Dy", "tags": "01111011100000101111101111100001011011100010001001100011011011101101010121122121111122211211222211222111122221212111122222112112111111221122222211111111111111111111111", "positions_angstrom": [[4.499, 5.243, 8.081], [2.791, 2.759, 12.264], [7.264, 5.608, 11.321], [10.451, 5.739, 10.608], [3.185, 8.34, 12.182], [5.368, 9.921, 7.911], [8.346, 4.394, 11.409], [6.792, 7.989, 8.611], [10.618, 7.855, 11.941], [0.792, 3.009, 8.732], [7.914, 2.068, 6.457], [8.447, 5.785, 8.591], [2.76, 0.124, 5.717], [0.438, 2.083, 5.947], [9.865, 7.29, 10.711], [2.792, 8.955, 5.304], [1.616, 7.75, 14.269], [9.592, 8.007, 9.291], [2.684, 8.802, 13.651], [8.16, 6.955, 10.851], [1.82, 2.574, 9.876], [0.823, 3.657, 5.562], [4.117, 8.522, 10.852], [6.269, 0.895, 9.919], [0.73, 1.083, 11.769], [0.383, 3.682, 11.876], [3.631, 4.162, 12.184], [3.788, 9.513, 8.104], [1.086, 4.467, 8.013], [6.609, 2.054, 5.452], [2.963, 7.455, 6.134], [4.324, 7.042, 10.22], [4.731, 3.863, 5.827], [5.473, 1.427, 12.221], [4.734, 5.566, 9.677], [4.02, 1.155, 5.298], [5.71, 2.346, 13.502], [1.868, -0.034, 16.46], [5.445, 9.31, 11.383], [8.201, 5.135, 7.134], [9.337, 1.757, 5.704], [6.716, 5.608, 6.565], [2.88, 5.388, 12.812], [8.079, 3.522, 7.161], [2.84, 0.066, 7.336], [6.01, 0.874, 8.327], [6.289, 5.327, 10.087], [5.057, 2.26, 5.985], [9.622, 5.495, 6.363], [9.802, 4.246, 10.769], [6.206, 0.237, 11.392], [3.342, 8.028, 7.611], [1.396, 0.926, 5.257], [5.08, 5.308, 6.552], [1.446, 2.476, 11.45], [8.258, 10.147, 13.65], [7.493, 1.018, 7.648], [5.322, 1.559, 14.828], [6.599, 5.862, 12.725], [1.676, 6.366, 6.151], [3.99, 4.45, 10.622], [0.612, 0.48, 13.27], [9.868, 3.251, 9.514], [4.261, 6.503, 5.754], [3.458, 9.478, 9.714], [9.848, 10.008, 13.413], [0.707, 5.04, 6.501], [8.08, 7.327, 9.046], [0.707, 1.94, 7.529], [7.127, 3.098, 13.904], [5.08, 1.998, 7.598], [4.879, 3.763, 13.211], [9.411, 4.594, 22.086], [5.859, 10.039, 19.946], [0.463, 1.65, 14.355], [4.16, 2.008, 23.191], [7.66, 2.009, 23.193], [6.295, 3.775, 16.151], [5.908, 5.957, 23.566], [0.662, 7.098, 16.068], [6.027, 7.417, 19.846], [9.377, 7.47, 19.758], [7.635, 6.189, 15.36], [9.341, 8.958, 18.321], [0.656, 8.731, 21.81], [9.412, 3.152, 23.615], [4.159, 8.73, 21.807], [4.697, 6.12, 15.181], [4.104, 4.564, 18.007], [4.163, 6.008, 21.607], [7.7, 4.687, 18.162], [10.794, 5.603, 17.718], [7.654, 8.729, 21.808], [9.404, 9.843, 22.093], [7.657, 6.01, 21.607], [9.405, 0.708, 23.565], [2.335, 4.927, 19.861], [0.494, 1.186, 19.515], [5.907, 9.847, 22.096], [7.664, 3.48, 21.799], [2.408, 3.15, 23.609], [0.683, 1.519, 16.298], [2.539, 2.077, 19.566], [6.257, 5.044, 14.524], [9.557, 4.962, 19.949], [0.66, 6.011, 21.606], [5.912, 4.596, 22.084], [5.908, 0.712, 23.572], [0.656, 7.254, 23.196], [9.427, 10.221, 20.021], [4.158, 7.254, 23.196], [10.28, 0.341, 17.821], [9.403, 8.398, 23.62], [5.882, 4.859, 19.903], [5.936, 3.516, 18.173], [2.565, 7.588, 16.7], [7.704, 6.22, 19.52], [0.658, 2.007, 23.19], [2.407, 5.955, 23.562], [4.162, 3.479, 21.797], [2.408, 0.708, 23.563], [0.655, 0.76, 21.606], [4.494, 7.415, 18.009], [7.603, 0.996, 19.44], [7.654, 7.254, 23.197], [0.795, 2.787, 18.103], [9.575, 3.926, 18.118], [2.407, 9.842, 22.091], [0.692, 6.439, 19.55], [4.154, 6.017, 19.494], [0.786, 8.196, 18.272], [9.228, 2.306, 19.481], [2.605, 7.423, 19.727], [7.54, 9.932, 18.153], [4.165, 0.76, 21.608], [2.407, 8.397, 23.618], [4.212, 0.836, 19.492], [9.504, 8.276, 16.301], [7.655, 0.76, 21.609], [0.66, 3.48, 21.795], [5.905, 8.401, 23.625], [2.411, 4.594, 22.084], [9.408, 5.957, 23.564], [5.91, 3.154, 23.61], [3.856, 0.606, 16.041], [2.043, 10.274, 13.546], [4.342, 7.615, 16.006], [2.645, 8.671, 18.383], [5.921, 2.121, 19.773], [2.765, 3.194, 18.04], [7.637, 7.533, 17.916], [9.261, 2.875, 16.33], [2.451, 2.58, 16.32], [7.681, 7.876, 15.804], [5.966, 8.541, 16.38], [10.68, 5.684, 14.923], [3.898, 8.99, 14.749], [6.025, 8.664, 18.466], [8.026, 0.74, 14.855], [4.226, 9.877, 17.968], [7.694, 8.734, 14.198], [4.342, 2.046, 17.813], [7.166, 1.91, 17.571], [7.602, 0.029, 12.207], [7.598, 2.291, 15.756], [2.35, 10.07, 19.787], [0.912, 6.038, 12.964]]}, "notes_on_the_results": {"known_limit": "Where our DFT code holds a lanthanide's 4f shell in the core, it uses pslibrary's PAW files with an added f projector. That projector was set by agreement with VASP, so a repeat in VASP isn't wholly independent. "}, "run_times": ["melt and quench of 2 cells with the learned potential PET-MAD, 64 runs (167 atoms): 2,048 to 5,146 s each on 4 vCPUs (AMD EPYC, Intel Xeon).", "r²SCAN relaxation in our DFT code, 127 runs (167 atoms): 100 to 1,174 s each on 16 vCPUs (AMD EPYC, Intel Xeon).", "HSE06 single point in our DFT code, 4 runs (167 atoms): 507 to 1,115 s each on 16 vCPUs (AMD EPYC, Intel Xeon)."]}